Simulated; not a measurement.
{"formula": "BiNbO4", "space_group": "Pnna", "property": "core-level binding energy in X-ray photoemission", "of": {"line": "Nb 3d5/2"}, "method": {"name": "HSE06 without the valence electrons' spin–orbit coupling, with a core electron taken out of one atom in a supercell of 96 atoms, and the valence electrons relaxed (ΔSCF)", "program": "dft", "known_error": "In our tests without moments, this calculation in HSE06 put 15 measured lines of elements past Ti too low by 0.4 to 2.8 eV, so only differences between one element's crystals should be set against measurements."}, "notes": ["The hole leaves the supercell charged. The DFT code adds 0.34 eV for its periodic images, with the electrons' permittivity of 5.4 to 5.8 that it gives in r²SCAN.", "Counted from the valence band's top, an energy tells as much of that top as of the atom's charge, and a spectrum that is counted from the Fermi level would lie higher.", "The energies are the calculation's own, with no measured line to set their scale. In the supercell, the DFT code's search for a lower state of the electrons was off. Satellites, vibrations and surfaces are left out.", "The remaining notes are on the crystal's structure and ground state.", "With spin–orbit coupling a gap in r²SCAN is usually too narrow, so it needn't be nearer the real one than the gap without."], "structure": {"cell": {"a": 5.71, "b": 11.728, "c": 5.016}, "sites": [["Bi", "4c", 0.25, 0, 0.2183], ["Nb", "4d", 0.6511, 0.25, 0.25], ["O", "8e", 0.0826, 0.0985, 0.914], ["O", "8e", 0.1429, 0.6943, 0.0041]], "relaxed_in": "r²SCAN", "starting_structure": "a measured one from the Crystallography Open Database"}, "values": {"binding_energy_from_the_valence_band_top_eV": 203.06, "counted_from": "the valence band's top"}, "ground_state": {"method": "r²SCAN", "program": "dft", "energy_above_hull_meV_per_atom": 0, "magnetic_order": "none"}, "notes_on_the_results": {"notes": ["The same calculation in plain r²SCAN gives 204.71 eV. Part of that difference is the core's own, and alike in all of the element's crystals.", "The remaining notes are on the crystal's structure and ground state.", "Without spin–orbit coupling, a wide gap in r²SCAN of an oxide of Bi is typically within about 10% of the measured edge of absorption."]}, "run_times": {"this_property": ["HSE06 single point (24 atoms, 16 k-points): 19 s on 16 vCPUs (AMD EPYC).", "r²SCAN DFPT permittivity and Born charges with their ground state (24 atoms, 24 k-points, 24-point k-mesh for the density and further k-points of its own for the field's response): 25 s on 16 vCPUs (AMD EPYC).", "pydefect, image-charge correction: 2 s on 4 vCPUs (AMD EPYC).", "HSE06 ΔSCF core-level binding energy from a ground state and a spin-polarised core-hole run (96 atoms, 4 k-points): 44 min on 32 vCPUs (AMD EPYC).", "r²SCAN single point (24 atoms, 16 k-points): 13 s on 4 vCPUs (AMD EPYC).", "r²SCAN ΔSCF core-level binding energy from a ground state and a spin-polarised core-hole run (96 atoms, 4 k-points): 86 s on 16 vCPUs (AMD EPYC).", "Together these used 24 vCPU-hours."]}}